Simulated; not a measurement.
{"subject": "A step of wet etching: the Si–Si bond of Si(OSiH₃)(SiH₃)(OH)–SiH₃, attacked in water by peracetic acid, as an oxidant, with 3 further water molecules", "context": "The cluster is a free molecule that stands for one site of silicon with oxygen, with no lattice to hold it. The etchant is met in mixtures of HF, H₂O₂ and acetic acid. Clusters and etchants are crossed systematically, so this needn't be a workable etch, and one step's rate isn't a film's etch rate.", "cluster_smiles": "O[Si:1]([SiH3])(O[SiH3])[SiH3:2]", "etchant_smiles": "[OH:3][O:4]C(C)=O", "numbered_atoms": "1 is the centre, 2 leaves it, and 3 or an atom like it attacks, and parts from 4. Protons on N, O, S and halogens are free to move, so the names are of the starting forms.", "total_charge": 0, "method": {"search": "A learned potential (OrbMol-v2), with a correction for the solvent that we fitted to DFT, searched at random for the complexes, intermediates and saddles, with protons passing directly or by way of the other molecules. It kept only paths on which the named etchant breaks the named bond, though a water may bind the centre too, and which leave the cluster's other bonds whole. So an attack by another of the molecules, on another bond or on a capping group may be faster. Most of that search ran on a quicker network that we taught to copy the potential, which then refined the lowest. All structures are closed shells, so no path by way of radicals, or of the solid's own electrons and holes, was searched.", "structures_and_vibrations": "B3LYP-D4 in PySCF, in a C-PCM continuum of water with SMD's radii (but at least 2 Å for metals), then converged the lowest candidates, followed each saddle downhill to both its ends by relaxations in short steps, and gave the vibrations, by differences of its forces. Its basis is def2-SVP on H to F, and def2-TZVP on heavier atoms without the main groups' f functions, with diffuse functions on N, chalcogens and halogens. Every structure, vibration and energy here is from DFT or beyond. ", "energies": "Final energies are single points by PySCF, in the def2-TZVPD basis with density fitting, in SMD's continuum of water at 25 °C, with SMD18's radii for Br and I and at least 2 Å for each metal. Elements past Kr have def2's scalar-relativistic core potentials, and there is no other relativity, no spin–orbit coupling and no counterpoise correction. The second continuum is C-PCM, with 1.2 times the van der Waals radii (1.32 Å for H, and at least 2.4 Å for metals) and no surface tensions. The values in a vacuum are on the same structures. There most ions with two or more negative charges don't bind their last electrons, which only the basis holds in. CCSD(T) is a composite estimate of its basis limit in a vacuum, with ωB97M-V's solvation energy added: Hartree–Fock in quadruple zeta, MP2's correlation extrapolated from triple and quadruple zeta (both by PySCF), and Psi4's DLPNO-CCSD(T) less its local MP2 in triple zeta, with its normal cut-offs, but for a tight one on pairs and looser ones on triples. The bases are jun-cc-pV(n+d)Z for H, B to F and Al to Cl, cc-pwCVnZ for the d block, and aug-cc-pwCVnZ less its highest diffuse shell for the heavier p block, with core potentials from Cu on. The d block's outer cores and the heavier p block's d shells are correlated, and other cores are frozen. On 14 small reactions of ours, the local approximation was 0.014 eV (0.6% of their mean size) from canonical CCSD(T) on average, and at most 0.04 eV (3%), and bound every complex a little too weakly.", "charges_and_bond_orders": "Charges, Wiberg's bond orders (both in intrinsic atomic orbitals) and frontier levels are ωB97M-V's in SMD. Atoms are numbered by their lines in that point's own structure, and angles are in degrees.", "free_energies": "A free energy adds to each method's energy the zero-point and thermal terms of a rigid rotor and harmonic oscillator, with Grimme's free-rotor entropy for soft modes, at 1 mol/L. Each state is the lowest arrangement that was found for it, with no symmetry number or entropy of conformers, so values are for one bond. Changes of conformer and of hydrogen bonds, the moves of protons away from an intermediate's centre or within the reactants' and products' complexes, and a metal's uptake of water are all taken to be fast.", "barriers_and_rates": "The barrier is the largest rise in free energy along the path, from the separate reactants, their complex, or any intermediate that is reached before that rise's top. B3LYP-D4, with estimated thermal terms, judges which minima off the path are so reached. But where such a minimum seemed deep enough to raise the barrier, and its way in lay within about 30 kJ/mol of that top, ωB97M-V at 25 °C settles it for all methods. Every method's barrier is along the path that is lowest by ωB97M-V, which needn't be its own lowest. Rates are Eyring's, with no tunnelling or recrossing. The continuum is that of pure water at 25 °C at every temperature, which is a rough stand-in for a hot or concentrated bath, and its own entropy is counted in the energy. Bringing molecules together costs a gas's entropy here, so a barrier from the separate reactants probably grows too fast with temperature, by roughly 15 kJ/mol in 100 K, and these rates give no reliable activation energy."}, "known_errors": "These calculations missed their check against measurements, in every method. On 31 measured rates of molecules in water, ωB97M-V's barriers are 13 kJ/mol (17%) off on average, which is over a hundredfold in rate. It orders 49 of 53 clearly different pairs of molecules' rates rightly, but its differences are about as far off as the measured ones are large. Against 19 etch rates of Si, Ge and their compounds, each taken as one site's barrier, it's 27 kJ/mol (30%) off, and orders only 16 of 21 clear pairs rightly, so it doesn't predict selectivities. Its 22 activation energies are 30 kJ/mol (51%) too low on average. No molecule tested an oxidation, fluoride's attack on Si, or any bond of Si or Ge but Si–O, and nothing tested HfO₂, ZrO₂, a low-k film or any III–V compound but AlN. For Si–Si and Si–H bonds, ωB97M-V's barriers are 4 kJ/mol (5%) off on average against five etch rates of silicon, in baths with no oxidant. In our oxidations by peroxides, ωB97M-V is on average 14 kJ/mol (about 12% of the barrier) above CCSD(T) at 100 highest saddles whose O–O is over 1.7 Å, by up to 49, but on average level with it at 292 shorter ones. So a barrier with a long O–O is probably too high, and its choice between two mechanisms with unlike O–O lengths is unreliable. The products' complex is the lowest oxidised form that was found, which may lie further steps beyond the last saddle. In our own tests, three new searches in place of the one, with an earlier and less thorough way of following them up, moved 102 barriers by 4 kJ/mol (6%) on average, 13 of them by over 10, and by at most 26. Converging and vibrating the structures again in a triple-zeta basis on every atom moved 21 smaller cases' barriers by 1.2 kJ/mol (1.4%) on average, and by at most 4. The forces leave out the grid's response. Adding it, on a finer grid, moved 34 structures' free energies by 0.3 kJ/mol on average (0.4% of a typical barrier), and by at most 3.", "separate_reactants": {"about": "The zero of every level is the cluster alone at 1 mol/L, and the etchant together with its waters at 1 mol/L, each in the continuum.", "cluster": {"centre": "Si2", "centre's_charge": 1.07, "centre's_neighbours": [{"atoms": "Si2–Si4", "group": "SiH₃, which leaves", "length_ang": 2.353, "bond_order": 0.93, "charge": 0.34}, {"atoms": "Si2–O1", "group": "OH", "length_ang": 1.662, "bond_order": 0.76, "charge": -0.9, "hydrogen_bonds_accepted": 0, "angle_from_the_leaving_atom": 111}, {"atoms": "Si2–Si3", "group": "SiH₃", "length_ang": 2.353, "bond_order": 0.93, "charge": 0.33, "angle_from_the_leaving_atom": 115}, {"atoms": "Si2–O5", "group": "O(Si)", "length_ang": 1.649, "bond_order": 0.72, "charge": -1.01, "hydrogen_bonds_accepted": 0, "angle_from_the_leaving_atom": 106}], "highest_filled_eV": -9.19, "lowest_empty_eV": 0.792}, "etchant_with_its_waters": {"molecules": "C₂H₄O₃ + 3 H₂O", "highest_filled_eV": -11.032}}, "mechanism": "oxidation in several steps", "lowest_path_found": [{"point": "the reactants' complex", "molecules": "Si₄H₁₀O₂ + C₂H₄O₃ + 3 H₂O", "free_energy_at_25_C_kJ_per_mol": {"ωB97M-V": 20.0, "PBE0-D3(BJ)": 18.6, "r²SCAN-D4": 17.7, "LC-ωPBE-D3(BJ)": 20.5, "ωB97M-V in C-PCM": 25.7}, "energy_without_thermal_terms_by_ωB97M-V_kJ_per_mol": -45.2, "centre": "Si2", "centre's_charge": 1.05, "centre's_neighbours": [{"atoms": "Si2–Si6", "group": "SiH₃, which leaves", "length_ang": 2.354, "bond_order": 0.93, "charge": 0.33}, {"atoms": "Si2–O1", "group": "OH", "length_ang": 1.646, "bond_order": 0.8, "charge": -0.91, "hydrogen_bonds_accepted": 0, "angle_from_the_leaving_atom": 111}, {"atoms": "Si2–Si3", "group": "SiH₃", "length_ang": 2.354, "bond_order": 0.94, "charge": 0.34, "angle_from_the_leaving_atom": 114}, {"atoms": "Si2–O4", "group": "O(Si)", "length_ang": 1.667, "bond_order": 0.69, "charge": -1.0, "hydrogen_bonds_accepted": 1, "angle_from_the_leaving_atom": 105}]}, {"point": "held point 1", "what": "No clearly lower saddle was found for this part, in which Si2–O7 forms. So B3LYP-D4 held that bond at a series of lengths, and relaxed each structure from its neighbour, starting from an arrangement that the learned potential had searched for. This is that scan's highest point.", "scan's_lengths_ang": [1.89, 2.04, 2.2, 2.36, 2.52], "scan's_B3LYP-D4_energies_above_a_minimum_with_the_bond_whole_kJ_per_mol": [7.2, 5.8, 6.7, 6.2, 5.0], "free_energy_at_25_C_kJ_per_mol": {"ωB97M-V": 69.8, "PBE0-D3(BJ)": 68.3, "r²SCAN-D4": 55.1, "LC-ωPBE-D3(BJ)": 77.4, "ωB97M-V in C-PCM": 85.2}, "energy_without_thermal_terms_by_ωB97M-V_kJ_per_mol": -3.0, "centre": "Si2", "centre's_charge": 1.09, "centre's_neighbours": [{"atoms": "Si2–Si6", "group": "SiH₃, which leaves", "length_ang": 2.363, "bond_order": 0.9, "charge": 0.31}, {"atoms": "Si2–O1", "group": "OH", "length_ang": 1.706, "bond_order": 0.67, "charge": -0.87, "hydrogen_bonds_accepted": 1, "angle_from_the_leaving_atom": 117}, {"atoms": "Si2–Si3", "group": "SiH₃", "length_ang": 2.368, "bond_order": 0.87, "charge": 0.3, "angle_from_the_leaving_atom": 124}, {"atoms": "Si2–O4", "group": "O(Si)", "length_ang": 1.754, "bond_order": 0.53, "charge": -1.04, "hydrogen_bonds_accepted": 0, "angle_from_the_leaving_atom": 94}, {"atoms": "Si2–O7", "group": "O(O)", "length_ang": 1.891, "bond_order": 0.43, "charge": -0.52, "hydrogen_bonds_accepted": 1, "angle_from_the_leaving_atom": 91}]}, {"point": "intermediate 1", "what": "an adduct", "molecules": "Si₄C₂H₁₃O₅⁻ + H₃O⁺ + 2 H₂O", "free_energy_at_25_C_kJ_per_mol": {"ωB97M-V": 60.8, "PBE0-D3(BJ)": 61.7, "r²SCAN-D4": 47.3, "LC-ωPBE-D3(BJ)": 67.3, "ωB97M-V in C-PCM": 69.2}, "energy_without_thermal_terms_by_ωB97M-V_kJ_per_mol": -8.9, "centre": "Si2", "centre's_charge": 1.11, "centre's_neighbours": [{"atoms": "Si2–Si6", "group": "SiH₃, which leaves", "length_ang": 2.38, "bond_order": 0.86, "charge": 0.3}, {"atoms": "Si2–O1", "group": "OH", "length_ang": 1.716, "bond_order": 0.64, "charge": -0.84, "hydrogen_bonds_accepted": 1, "angle_from_the_leaving_atom": 122}, {"atoms": "Si2–Si3", "group": "SiH₃", "length_ang": 2.36, "bond_order": 0.9, "charge": 0.29, "angle_from_the_leaving_atom": 122}, {"atoms": "Si2–O4", "group": "O(Si)", "length_ang": 1.756, "bond_order": 0.54, "charge": -1.05, "hydrogen_bonds_accepted": 0, "angle_from_the_leaving_atom": 95}, {"atoms": "Si2–O7", "group": "O(O)", "length_ang": 1.873, "bond_order": 0.44, "charge": -0.51, "hydrogen_bonds_accepted": 1, "angle_from_the_leaving_atom": 80}]}, {"point": "saddle 1", "what": "Between the two ends of its descents, Si6–O7 forms, Si2–Si6 breaks and O7–O8 breaks.", "unstable_mode_per_cm": "437i", "that_mode_mostly_changes": ["O7–O8", "Si6–O7"], "free_energy_at_25_C_kJ_per_mol": {"ωB97M-V": 79.8, "PBE0-D3(BJ)": 71.2, "r²SCAN-D4": 38.9, "LC-ωPBE-D3(BJ)": 97.7, "ωB97M-V in C-PCM": 88.4}, "energy_without_thermal_terms_by_ωB97M-V_kJ_per_mol": 13.4, "centre": "Si2", "centre's_charge": 1.19, "centre's_neighbours": [{"atoms": "Si2–Si6", "group": "SiH₃, which leaves", "length_ang": 2.428, "bond_order": 0.73, "charge": 0.32}, {"atoms": "Si2–O1", "group": "OH", "length_ang": 1.713, "bond_order": 0.64, "charge": -0.84, "hydrogen_bonds_accepted": 1, "angle_from_the_leaving_atom": 123}, {"atoms": "Si2–Si3", "group": "SiH₃", "length_ang": 2.36, "bond_order": 0.89, "charge": 0.29, "angle_from_the_leaving_atom": 123}, {"atoms": "Si2–O4", "group": "O(Si)", "length_ang": 1.733, "bond_order": 0.56, "charge": -1.03, "hydrogen_bonds_accepted": 0, "angle_from_the_leaving_atom": 89}, {"atoms": "Si2–O7", "group": "O(O)", "length_ang": 1.778, "bond_order": 0.54, "charge": -0.53, "hydrogen_bonds_accepted": 1, "angle_from_the_leaving_atom": 74}], "other_changing_bonds": [{"atoms": "Si6–O7", "length_ang": 2.585, "bond_order": 0.14}, {"atoms": "O7–O8", "length_ang": 1.607, "bond_order": 0.76}]}, {"point": "the products' complex", "molecules": "Si₄H₁₀O₃ + C₂H₄O₂ + 3 H₂O", "free_energy_at_25_C_kJ_per_mol": {"ωB97M-V": -533.6, "PBE0-D3(BJ)": -508.8, "r²SCAN-D4": -518.8, "LC-ωPBE-D3(BJ)": -524.0, "ωB97M-V in C-PCM": -529.7}, "energy_without_thermal_terms_by_ωB97M-V_kJ_per_mol": -605.2, "centre": "Si2", "centre's_charge": 1.52, "centre's_neighbours": [{"atoms": "Si2–Si6", "group": "SiH₃(O), which leaves", "length_ang": 3.114, "bond_order": 0, "charge": 1.01}, {"atoms": "Si2–O1", "group": "OH", "length_ang": 1.628, "bond_order": 0.81, "charge": -0.92, "hydrogen_bonds_accepted": 0}, {"atoms": "Si2–Si3", "group": "SiH₃", "length_ang": 2.336, "bond_order": 0.91, "charge": 0.32}, {"atoms": "Si2–O4", "group": "O(Si)", "length_ang": 1.636, "bond_order": 0.72, "charge": -1.01, "hydrogen_bonds_accepted": 0}, {"atoms": "Si2–O7", "group": "O(Si)", "length_ang": 1.652, "bond_order": 0.69, "charge": -1.0, "hydrogen_bonds_accepted": 1}]}], "barrier": {"at_25_C_kJ_per_mol": {"ωB97M-V": 79.8, "PBE0-D3(BJ)": 71.2, "r²SCAN-D4": 55.1, "LC-ωPBE-D3(BJ)": 97.7, "ωB97M-V in C-PCM": 88.4}, "range_over_the_methods_kJ_per_mol": 42.6, "that_range_as_percent_of_ωB97M-V's_barrier": 53, "by_ωB97M-V_it_runs": "from the separate reactants to saddle 1", "its_parts_by_ωB97M-V_kJ_per_mol": {"energy_in_a_vacuum": 18.3, "the_continuum": -4.9, "zero_point_energy": 6.3, "thermal_enthalpy": -3.2, "minus_T_times_entropy": 63.3}, "the_same_rise_by_the_structures'_B3LYP-D4_kJ_per_mol": 67.9}, "rates": [{"celsius": 25, "barrier_by_ωB97M-V_kJ_per_mol": 79.8, "log10_of_the_rate_per_second_with_1_mol_per_L_of_etchant": {"ωB97M-V": -1.2, "PBE0-D3(BJ)": 0.3, "r²SCAN-D4": 3.1, "LC-ωPBE-D3(BJ)": -4.3, "ωB97M-V in C-PCM": -2.7}, "log10_of_the_dilute_rate_constant_from_the_separate_reactants_by_ωB97M-V_L_per_mol_s": -1.2}, {"celsius": 80, "barrier_by_ωB97M-V_kJ_per_mol": 91.3, "log10_of_the_rate_per_second_with_1_mol_per_L_of_etchant": {"ωB97M-V": -0.6, "PBE0-D3(BJ)": 0.6, "r²SCAN-D4": 2.9, "LC-ωPBE-D3(BJ)": -3.3, "ωB97M-V in C-PCM": -1.9}}], "another_path": {"mechanism": "oxidation in several steps", "points": ["the reactants' complex", {"point": "saddle 2", "what": "Between the two ends of its descents, Si2–O7 forms, H15 moves from O13 to O1, H29 moves from O7 to O12 and H31 moves from O12 to O13.", "unstable_mode_per_cm": "513i", "that_mode_mostly_changes": ["O13–H31", "O12–H31"], "free_energy_at_25_C_kJ_per_mol": {"ωB97M-V": 68.5, "PBE0-D3(BJ)": 66.8, "r²SCAN-D4": 53.8, "LC-ωPBE-D3(BJ)": 70.4, "ωB97M-V in C-PCM": 82.3}, "energy_without_thermal_terms_by_ωB97M-V_kJ_per_mol": 13.3, "centre": "Si2", "centre's_charge": 1.09, "centre's_neighbours": [{"atoms": "Si2–Si6", "group": "SiH₃, which leaves", "length_ang": 2.37, "bond_order": 0.88, "charge": 0.3}, {"atoms": "Si2–O1", "group": "OH", "length_ang": 1.7, "bond_order": 0.68, "charge": -0.86, "hydrogen_bonds_accepted": 1, "angle_from_the_leaving_atom": 120}, {"atoms": "Si2–Si3", "group": "SiH₃", "length_ang": 2.353, "bond_order": 0.91, "charge": 0.32, "angle_from_the_leaving_atom": 122}, {"atoms": "Si2–O4", "group": "O(Si)", "length_ang": 1.754, "bond_order": 0.54, "charge": -1.04, "hydrogen_bonds_accepted": 0, "angle_from_the_leaving_atom": 92}, {"atoms": "Si2–O7", "group": "O(O)", "length_ang": 1.928, "bond_order": 0.4, "charge": -0.5, "hydrogen_bonds_accepted": 1, "angle_from_the_leaving_atom": 82}], "other_changing_bonds": [{"atoms": "O1–H15", "length_ang": 1.571, "bond_order": 0.16}, {"atoms": "O7–H29", "length_ang": 1.575, "bond_order": 0.16}, {"atoms": "O12–H29", "length_ang": 1.021, "bond_order": 0.67}, {"atoms": "O12–H31", "length_ang": 1.177, "bond_order": 0.45}, {"atoms": "O13–H31", "length_ang": 1.243, "bond_order": 0.39}]}, {"point": "intermediate 2", "what": "an adduct", "molecules": "Si₄C₂H₁₄O₅ + 3 H₂O", "free_energy_at_25_C_kJ_per_mol": {"ωB97M-V": 46.9, "PBE0-D3(BJ)": 52.8, "r²SCAN-D4": 46.5, "LC-ωPBE-D3(BJ)": 50.1, "ωB97M-V in C-PCM": 54.7}, "energy_without_thermal_terms_by_ωB97M-V_kJ_per_mol": -16.3, "centre": "Si2", "centre's_charge": 1.0, "centre's_neighbours": [{"atoms": "Si2–Si6", "group": "SiH₃, which leaves", "length_ang": 2.358, "bond_order": 0.91, "charge": 0.36}, {"atoms": "Si2–O1", "group": "OH₂", "length_ang": 2.058, "bond_order": 0.32, "charge": -0.73, "hydrogen_bonds_accepted": 0, "angle_from_the_leaving_atom": 84}, {"atoms": "Si2–Si3", "group": "SiH₃", "length_ang": 2.355, "bond_order": 0.93, "charge": 0.35, "angle_from_the_leaving_atom": 124}, {"atoms": "Si2–O4", "group": "O(Si)", "length_ang": 1.685, "bond_order": 0.68, "charge": -0.99, "hydrogen_bonds_accepted": 1, "angle_from_the_leaving_atom": 120}, {"atoms": "Si2–O7", "group": "O(O)", "length_ang": 1.8, "bond_order": 0.53, "charge": -0.54, "hydrogen_bonds_accepted": 0, "angle_from_the_leaving_atom": 87}]}, {"point": "saddle 3", "what": "Between the two ends of its descents, Si6–O7 forms, Si2–Si6 breaks, O7–O8 breaks, H31 moves from O13 to O11 and H32 moves from O1 to O13.", "unstable_mode_per_cm": "420i", "that_mode_mostly_changes": ["O7–O8", "Si6–O7"], "free_energy_at_25_C_kJ_per_mol": {"ωB97M-V": 81.4, "PBE0-D3(BJ)": 72.5, "r²SCAN-D4": 46.5, "LC-ωPBE-D3(BJ)": 96.8, "ωB97M-V in C-PCM": 89.8}, "energy_without_thermal_terms_by_ωB97M-V_kJ_per_mol": 23.9, "centre": "Si2", "centre's_charge": 1.15, "centre's_neighbours": [{"atoms": "Si2–Si6", "group": "SiH₃, which leaves", "length_ang": 2.431, "bond_order": 0.74, "charge": 0.36}, {"atoms": "Si2–O1", "group": "OH₂", "length_ang": 1.769, "bond_order": 0.54, "charge": -0.72, "hydrogen_bonds_accepted": 0, "angle_from_the_leaving_atom": 121}, {"atoms": "Si2–Si3", "group": "SiH₃", "length_ang": 2.347, "bond_order": 0.92, "charge": 0.33, "angle_from_the_leaving_atom": 125}, {"atoms": "Si2–O4", "group": "O(Si)", "length_ang": 1.715, "bond_order": 0.58, "charge": -1.03, "hydrogen_bonds_accepted": 0, "angle_from_the_leaving_atom": 95}, {"atoms": "Si2–O7", "group": "O(O)", "length_ang": 1.767, "bond_order": 0.57, "charge": -0.56, "hydrogen_bonds_accepted": 0, "angle_from_the_leaving_atom": 70}], "other_changing_bonds": [{"atoms": "O1–H32", "length_ang": 1.033, "bond_order": 0.63}, {"atoms": "Si6–O7", "length_ang": 2.477, "bond_order": 0.16}, {"atoms": "O7–O8", "length_ang": 1.602, "bond_order": 0.76}, {"atoms": "O13–H32", "length_ang": 1.511, "bond_order": 0.2}]}, "the products' complex"], "barrier_at_25_C_kJ_per_mol": {"ωB97M-V": 81.4, "PBE0-D3(BJ)": 72.5, "r²SCAN-D4": 53.8, "LC-ωPBE-D3(BJ)": 96.8, "ωB97M-V in C-PCM": 89.8}}, "a_third_path": {"mechanism": "oxidation in one step", "points": ["the reactants' complex", {"point": "saddle 4", "what": "Between the two ends of its descents, Si2–O7 forms, Si6–O7 forms, Si2–Si6 breaks, O7–O8 breaks and H30 moves from O7 to O8.", "unstable_mode_per_cm": "447i", "that_mode_mostly_changes": ["O7–O8", "Si6–O7", "Si2–O7"], "free_energy_at_25_C_kJ_per_mol": {"ωB97M-V": 84.7, "PBE0-D3(BJ)": 75.5, "r²SCAN-D4": 45.0, "LC-ωPBE-D3(BJ)": 102.0, "ωB97M-V in C-PCM": 99.8}, "energy_without_thermal_terms_by_ωB97M-V_kJ_per_mol": 17.6, "centre": "Si2", "centre's_charge": 1.14, "centre's_neighbours": [{"atoms": "Si2–Si6", "group": "SiH₃, which leaves", "length_ang": 2.418, "bond_order": 0.75, "charge": 0.33}, {"atoms": "Si2–O1", "group": "OH", "length_ang": 1.689, "bond_order": 0.69, "charge": -0.89, "hydrogen_bonds_accepted": 1, "angle_from_the_leaving_atom": 121}, {"atoms": "Si2–Si3", "group": "SiH₃", "length_ang": 2.353, "bond_order": 0.91, "charge": 0.32, "angle_from_the_leaving_atom": 122}, {"atoms": "Si2–O4", "group": "O(Si)", "length_ang": 1.725, "bond_order": 0.57, "charge": -1.04, "hydrogen_bonds_accepted": 0, "angle_from_the_leaving_atom": 88}, {"atoms": "Si2–O7", "group": "O(O)", "length_ang": 1.882, "bond_order": 0.46, "charge": -0.52, "hydrogen_bonds_accepted": 1, "angle_from_the_leaving_atom": 73}], "other_changing_bonds": [{"atoms": "Si6–O7", "length_ang": 2.607, "bond_order": 0.13}, {"atoms": "O7–O8", "length_ang": 1.609, "bond_order": 0.76}, {"atoms": "O7–H30", "length_ang": 1.608, "bond_order": 0.15}]}, "the products' complex"], "barrier_at_25_C_kJ_per_mol": {"ωB97M-V": 84.7, "PBE0-D3(BJ)": 75.5, "r²SCAN-D4": 45.0, "LC-ωPBE-D3(BJ)": 102.0, "ωB97M-V in C-PCM": 99.8}}, "net_reaction": {"about": "That bond's reaction with the neutral reagent, between separate molecules in the continuum with no explicit water, each at 1 mol/L but for water, which is pure. The path's own products may differ from these, as by taking up water. Against eight measured equilibria, ωB97M-V's net reactions are 28 kJ/mol (109%) too favourable for the four in which HF replaces a borate's OH, and 6 (47%) off on average for the rest.", "smiles": "CC(=O)OO + O[Si]([SiH3])([SiH3])O[SiH3] >> CC(=O)O + O[Si]([SiH3])(O[SiH3])O[SiH3]", "free_energy_at_25_C_kJ_per_mol": {"ωB97M-V": -549.6, "PBE0-D3(BJ)": -520.6, "r²SCAN-D4": -529.2, "LC-ωPBE-D3(BJ)": -539.2, "CCSD(T)": -556.4, "ωB97M-V in C-PCM": -549.5}, "energy_without_thermal_terms_by_ωB97M-V_kJ_per_mol": -557.8}, "starts_in_the_search": 7567, "series": ["Si(SiH₃)(OH)R–SiH₃, in which what changes is the group R on the centre", "Si(OSiH₃)(SiH₃)(OH)–SiH₃ with each etchant"], "structures_ang": {"the separate cluster": ["O 1.835 -0.518 0.989", "Si 0.522 0.165 0.232", "Si 0.935 -0.160 -2.062", "Si 0.239 2.407 0.884", "O -0.864 -0.613 0.672", "Si -1.834 -1.936 0.521", "H 1.948 -0.393 1.944", "H -0.222 0.324 -2.860", "H 2.146 0.598 -2.476", "H 1.149 -1.601 -2.360", "H 1.430 3.215 0.508", "H 0.049 2.498 2.357", "H -0.956 2.988 0.215", "H -3.223 -1.529 0.833", "H -1.396 -2.989 1.469", "H -1.759 -2.456 -0.867"], "the reactants' complex": ["O 0.569 1.262 0.222", "Si -1.037 1.283 0.580", "Si -1.215 1.727 2.885", "O -1.714 -0.199 0.226", "Si -2.445 -1.509 0.928", "Si -2.175 2.814 -0.800", "O 1.083 -2.601 -1.187", "O 0.865 -2.259 0.184", "C 1.898 -1.592 0.740", "C 1.651 -1.366 2.199", "O 2.896 -1.264 0.131", "O 3.379 -0.504 -2.498", "O -0.595 -0.961 -2.354", "O 1.211 1.102 -2.394", "H 2.054 0.592 -2.523", "H -0.919 3.163 3.136", "H -0.273 0.898 3.681", "H -2.602 1.444 3.342", "H -2.230 -2.677 0.048", "H -1.860 -1.749 2.269", "H -3.896 -1.244 1.066", "H -2.006 2.431 -2.228", "H -1.653 4.195 -0.617", "H -3.629 2.817 -0.484", "H 0.428 -1.981 -1.656", "H 2.023 -0.370 2.472", "H 0.590 -1.465 2.457", "H 2.227 -2.121 2.759", "H 1.267 1.888 -2.959", "H 3.197 -0.927 -1.629", "H -1.155 -0.702 -1.599", "H -0.023 -0.173 -2.511", "H 3.245 -1.206 -3.152", "H 0.843 1.254 -0.733"], "held point 1": ["O 1.046 -0.668 -0.612", "Si -0.205 -1.187 0.426", "Si -0.132 -0.603 2.720", "O 0.663 -2.655 0.838", "Si 2.148 -3.275 0.581", "Si -2.013 -2.333 -0.576", "O -1.105 0.468 0.253", "O -1.896 0.691 -0.963", "C -1.262 1.283 -1.972", "C -2.181 1.531 -3.128", "O -0.070 1.572 -1.964", "O -0.677 2.949 1.312", "O 2.907 0.930 0.612", "O 1.413 2.852 -0.106", "H 0.818 0.128 -1.127", "H -0.863 -1.653 3.488", "H -0.685 0.705 3.170", "H 1.287 -0.651 3.181", "H 2.272 -4.536 1.360", "H 2.385 -3.599 -0.852", "H 3.230 -2.354 1.025", "H -3.352 -1.809 -0.179", "H -1.955 -2.265 -2.066", "H -2.003 -3.782 -0.229", "H 0.640 2.974 0.577", "H -1.741 1.068 -4.024", "H -3.187 1.135 -2.949", "H -2.229 2.618 -3.296", "H -0.588 2.908 2.277", "H -0.954 2.039 1.032", "H 0.947 2.430 -0.877", "H 2.348 0.200 0.244", "H 2.940 0.775 1.570", "H 2.054 2.115 0.255"], "intermediate 1": ["O -0.675 -1.691 -0.309", "Si 0.705 -1.021 0.461", "Si 2.458 -0.351 -0.969", "O 1.365 -2.628 0.719", "Si 2.640 -3.402 1.373", "Si 0.683 -0.428 2.766", "O -0.116 0.659 0.353", "O -0.365 1.043 -1.037", "C -0.321 2.361 -1.268", "C 0.114 3.279 -0.177", "O -0.663 2.703 -2.395", "O -2.758 1.065 0.922", "O -2.867 -0.622 -1.020", "O -2.494 0.681 -3.222", "H -0.620 -2.654 -0.405", "H 2.288 -0.923 -2.338", "H 3.758 -0.884 -0.464", "H 2.633 1.119 -1.131", "H 3.549 -3.914 0.312", "H 3.429 -2.503 2.260", "H 2.173 -4.559 2.181", "H 1.877 0.402 3.098", "H -0.511 0.346 3.209", "H 0.759 -1.644 3.627", "H -3.297 1.104 -3.566", "H 0.169 4.301 -0.567", "H -0.609 3.229 0.651", "H 1.087 2.958 0.220", "H -1.775 0.963 0.945", "H -3.076 0.721 1.772", "H -2.974 0.061 -0.266", "H -1.972 -1.087 -0.789", "H -2.734 -0.098 -1.890", "H -1.859 1.414 -3.057"], "saddle 1": ["O -0.509 -1.768 -0.400", "Si 0.789 -1.027 0.436", "Si 2.567 -0.406 -0.987", "O 1.390 -2.547 1.008", "Si 2.720 -3.334 1.539", "Si 0.636 -0.274 2.739", "O -0.004 0.564 0.379", "O -0.356 1.040 -1.115", "C -0.478 2.347 -1.246", "C -0.089 3.245 -0.116", "O -0.924 2.747 -2.326", "O -2.706 0.769 1.006", "O -2.768 -0.780 -1.052", "O -2.556 0.622 -3.208", "H -0.445 -2.733 -0.447", "H 2.210 -0.580 -2.424", "H 3.789 -1.229 -0.757", "H 2.962 1.019 -0.806", "H 2.349 -4.203 2.685", "H 3.284 -4.188 0.461", "H 3.775 -2.388 1.986", "H 1.994 -0.478 3.323", "H 0.213 1.105 3.098", "H -0.285 -1.216 3.439", "H -1.994 1.408 -3.013", "H -0.155 4.290 -0.440", "H -0.767 3.074 0.734", "H 0.928 3.005 0.226", "H -1.723 0.810 0.947", "H -3.009 1.683 0.887", "H -2.893 -0.126 -0.277", "H -1.849 -1.204 -0.856", "H -2.691 -0.223 -1.911", "H -3.405 0.977 -3.514"], "the products' complex": ["O 1.834 -0.599 -1.227", "Si 1.657 0.071 0.246", "Si 3.771 0.499 1.142", "O 0.771 -0.884 1.235", "Si 0.538 -2.390 1.864", "Si -0.069 2.537 1.043", "O 0.820 1.489 0.109", "O -2.336 0.492 -0.455", "C -2.447 -0.657 0.175", "C -3.069 -0.545 1.536", "O -2.062 -1.728 -0.299", "O -1.366 0.491 -2.860", "O 0.717 2.275 -2.652", "O -0.219 -1.952 -2.267", "H 1.090 -1.124 -1.634", "H 4.573 1.343 0.217", "H 3.630 1.219 2.436", "H 4.503 -0.772 1.385", "H 0.466 -3.396 0.778", "H -0.720 -2.381 2.639", "H 1.671 -2.724 2.761", "H 0.862 3.466 1.727", "H -0.851 1.793 2.053", "H -0.957 3.298 0.140", "H 0.458 3.208 -2.697", "H -2.343 -0.060 2.207", "H -3.962 0.094 1.496", "H -3.318 -1.538 1.929", "H -0.915 -0.375 -2.943", "H -1.926 0.423 -1.391", "H -0.638 1.160 -2.863", "H 0.856 2.098 -1.700", "H -0.101 -2.865 -2.567", "H -0.917 -1.967 -1.564"], "saddle 2": ["O 0.735 0.945 -0.294", "Si 0.171 -0.640 -0.540", "Si -1.680 -0.920 -1.965", "O 1.259 -1.004 -1.867", "Si 2.819 -1.148 -2.312", "Si 1.032 -2.424 0.761", "O -0.955 -0.411 1.008", "O -1.918 0.666 0.830", "C -3.134 0.367 1.321", "C -4.101 1.483 1.050", "O -3.396 -0.674 1.890", "O 0.059 0.400 3.238", "O 1.634 1.738 1.997", "O 2.067 2.301 -2.260", "H 1.340 1.458 1.062", "H -1.562 -2.220 -2.688", "H -1.692 0.139 -3.018", "H -3.028 -0.914 -1.331", "H 3.737 -0.444 -1.376", "H 3.011 -0.577 -3.671", "H 3.222 -2.580 -2.356", "H 2.523 -2.396 0.694", "H 0.665 -2.498 2.202", "H 0.610 -3.714 0.139", "H 1.839 2.072 -3.175", "H -4.670 1.691 1.968", "H -3.598 2.392 0.698", "H -4.808 1.137 0.279", "H -0.382 -0.032 2.425", "H 3.037 2.281 -2.238", "H 0.886 1.059 2.721", "H 0.481 -0.313 3.747", "H 2.552 1.437 2.102", "H 1.247 1.343 -1.039"], "intermediate 2": ["O 1.527 1.691 -0.318", "Si 0.143 0.508 0.640", "Si 1.823 -1.106 0.990", "O -0.670 0.405 -0.831", "Si -2.256 0.674 -1.230", "Si -0.176 2.395 2.017", "O -1.127 -0.315 1.615", "O -1.260 -1.700 1.200", "C -1.497 -2.531 2.236", "C -1.584 -3.950 1.757", "O -1.606 -2.158 3.385", "O 0.782 -0.760 -2.937", "O 3.077 0.358 -2.005", "O 0.309 3.584 -1.778", "H 1.087 2.397 -0.872", "H 1.546 -1.858 2.242", "H 1.880 -2.081 -0.132", "H 3.164 -0.478 1.119", "H -2.289 1.037 -2.665", "H -2.795 1.787 -0.413", "H -3.070 -0.544 -1.010", "H -0.340 3.617 1.184", "H 1.037 2.576 2.859", "H -1.352 2.289 2.919", "H -0.447 3.920 -1.271", "H -1.620 -4.018 0.663", "H -0.696 -4.486 2.127", "H -2.476 -4.418 2.199", "H 0.247 -0.391 -2.200", "H 0.740 -1.721 -2.817", "H 3.482 0.932 -2.674", "H 2.163 1.227 -0.942", "H 2.332 -0.105 -2.467", "H -0.080 3.223 -2.591"], "saddle 3": ["O 0.396 0.467 0.706", "Si -0.019 -0.645 -0.605", "Si -0.776 0.467 -2.528", "O 1.593 -0.698 -1.187", "Si 3.115 -1.259 -0.984", "Si -0.196 -3.036 -0.201", "O -1.562 -1.005 0.178", "O -2.613 0.200 0.282", "C -3.218 0.258 1.449", "C -4.301 1.308 1.472", "O -2.952 -0.453 2.415", "O 2.443 1.967 0.710", "O -0.306 -0.144 3.074", "O 2.905 2.621 -1.890", "H 1.262 1.029 0.700", "H -0.071 1.776 -2.664", "H -2.237 0.736 -2.602", "H -0.414 -0.335 -3.731", "H 3.342 -2.465 -1.819", "H 3.381 -1.607 0.437", "H 4.077 -0.209 -1.405", "H 1.176 -3.611 -0.334", "H -0.711 -3.483 1.118", "H -1.028 -3.671 -1.260", "H 2.051 2.533 -2.344", "H -4.143 1.953 2.349", "H -4.320 1.909 0.555", "H -5.267 0.793 1.595", "H 2.665 2.211 -0.227", "H 3.251 1.579 1.082", "H -1.246 -0.405 2.937", "H 0.109 0.244 1.673", "H 0.153 -0.957 3.339", "H 3.463 1.935 -2.290"], "saddle 4": ["O 1.048 0.698 -0.822", "Si 0.117 -0.577 -1.424", "Si -1.723 0.057 -2.747", "O 1.207 -0.985 -2.697", "Si 2.789 -0.743 -3.042", "Si 0.388 -2.834 -0.598", "O -0.951 -0.715 0.119", "O -2.133 0.310 0.497", "C -1.778 1.526 0.859", "C -2.960 2.344 1.310", "O -0.628 1.956 0.855", "O 0.412 -0.747 2.358", "O -0.464 1.104 3.911", "O 2.635 -0.080 1.285", "H 0.542 1.222 -0.156", "H -2.209 1.419 -2.382", "H -2.875 -0.872 -2.578", "H -1.394 0.093 -4.199", "H 3.177 -1.670 -4.135", "H 3.656 -1.010 -1.864", "H 3.040 0.651 -3.495", "H 1.840 -3.159 -0.682", "H -0.080 -3.273 0.742", "H -0.321 -3.674 -1.604", "H 2.247 0.196 0.418", "H -2.881 2.467 2.402", "H -2.897 3.339 0.846", "H -3.916 1.865 1.066", "H 0.081 -0.001 2.978", "H -0.176 -0.755 1.528", "H -0.424 1.956 3.444", "H 1.352 -0.494 2.014", "H 0.080 1.227 4.707", "H 3.203 -0.841 1.085"]}, "run_times": ["search by a learned potential (OrbMol-v2) plus a model of solvation (34 atoms): 971 s on 32 vCPUs (AMD EPYC).", "convergence of saddles, with the descents to their ends, by B3LYP-D4 in C-PCM water, in PySCF, 7 runs (34 atoms): 816 to 2,542 s each on 16 vCPUs (AMD EPYC, Intel Xeon).", "relaxation of the lowest candidates by B3LYP-D4 in C-PCM water, in PySCF, 4 runs (34 atoms): 529 to 864 s each on 16 vCPUs (AMD EPYC).", "vibrations by B3LYP-D4 in C-PCM water, in PySCF, 10 runs (34 atoms): 896 to 1,569 s each on 32 vCPUs (AMD EPYC, Intel Xeon).", "def2-TZVPD single points in PySCF, in four functionals in SMD water, and in ωB97M-V also in C-PCM and a vacuum, 11 runs (34 atoms): 925 to 1,519 s each on 8 vCPUs (AMD EPYC, Intel Xeon).", "search by a learned potential (OrbMol-v2) plus a model of solvation, 5 runs (16 to 34 atoms): 137 to 1,281 s each on 16 vCPUs (AMD EPYC, Intel Xeon).", "relaxed scan of a bond by B3LYP-D4 in C-PCM water, in PySCF (34 atoms): 554 s on 16 vCPUs (Intel Xeon).", "relaxation of the lowest candidates by B3LYP-D4 in C-PCM water, in PySCF, 4 runs (8 to 18 atoms): 30 to 246 s each on 4 vCPUs (AMD EPYC).", "vibrations by B3LYP-D4 in C-PCM water, in PySCF, 3 runs (16 to 18 atoms): 168 to 214 s each on 16 vCPUs (AMD EPYC, Intel Xeon).", "search by a learned potential (OrbMol-v2) plus a model of solvation, 2 runs (8 to 9 atoms): 22 to 279 s each on 4 vCPUs (AMD EPYC).", "vibrations by B3LYP-D4 in C-PCM water, in PySCF, 2 runs (8 to 9 atoms): 50 to 58 s each on 4 vCPUs (AMD EPYC).", "relaxation of the lowest candidates by B3LYP-D4 in C-PCM water, in PySCF (17 atoms): 199 s on 8 vCPUs (AMD EPYC).", "def2-TZVPD single points in PySCF, in four functionals in SMD water, and in ωB97M-V also in C-PCM and a vacuum, 5 runs (8 to 18 atoms): 44 to 329 s each on 4 vCPUs (AMD EPYC)."]}